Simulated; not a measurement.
{"formula": "Cs2PbCl6", "space_group": "Fm-3m", "property": "dielectric response", "method": {"name": "r²SCAN perturbation theory for the field, and r²SCAN+rVV10 finite displacements for the vibrations, at 0 K", "program": "dft", "known_error": "In our tests of r²SCAN on salts of Pb or Bi, without spin–orbit coupling, the static permittivity was typically 17% from the measured one and up to 68% (12 crystals), and no electronic permittivity under 10 was compared with a measurement."}, "notes": ["The indices and the reflectance, at normal incidence, hold well below the gap and above the vibrations, and the polarisability is by Clausius and Mossotti's relation.", "Tensors have x along a and y in the plane of a and b, and a Born tensor is that of the atom at its site's listed position, with a row for each direction of the field.", "The listed frequencies are harmonic, at Γ and transverse, with each degenerate set given once. Stability away from Γ wasn't calculated.", "The remaining notes are on the crystal's structure and ground state.", "The gap of a halide in r²SCAN+rVV10 is typically 25 to 35% too narrow, by our tests."], "values": {"static_permittivity": 5.51, "electronic_permittivity": 3.16, "ionic_permittivity": 2.34, "refractive_index": 1.78, "principal_refractive_indices": [1.779, 1.779, 1.779], "birefringence": 0.0, "reflectance_below_the_gap": 0.079, "electronic_polarisability_Å3_per_formula_unit": 27.8, "static_permittivity_tensor": [[5.51, 0, 0], [0, 5.51, 0], [0, 0, 5.51]], "electronic_permittivity_tensor": [[3.16, 0, 0], [0, 3.16, 0], [0, 0, 3.16]], "born_charges_e": [{"site": "Cs", "mean": 1.32}, {"site": "Pb", "mean": 3.39}, {"site": "Cl", "mean": -1.0, "tensor": [[-1.46, 0, 0], [0, -0.78, 0], [0, 0, -0.78]]}], "infrared_active_frequencies_cm-1": [62, 136, 263], "permittivity_that_each_adds": [0.97, 1.0, 0.37], "other_optical_frequencies_cm-1": [53, 62, 108, 148, 218, 273], "highest_polar_longitudinal_frequency_cm-1": 280}, "structure": {"cell": {"a": 10.363}, "sites": [["Cs", "8c", 0.25, 0.25, 0.25], ["Pb", "4a", 0, 0, 0], ["Cl", "24e", 0.2454, 0, 0]], "relaxed_in": "r²SCAN+rVV10", "starting_structure": "a measured one from the Crystallography Open Database"}, "ground_state": {"method": "r²SCAN+rVV10", "program": "dft", "energy_above_hull_meV_per_atom": 0, "magnetic_order": "none"}, "notes_on_the_results": {"notes": ["Of the 2.34 that the ions add to the mean permittivity, 1.00 comes from the vibration at 136 cm⁻¹ (kinetic energy 75% Cl and 22% Pb), 0.97 from that at 62 cm⁻¹ (59% Cs, 29% Pb and 12% Cl) and 0.37 from that at 263 cm⁻¹ (81% Cl and 19% Pb). The polar vibrations' mean frequency, weighted by what each adds and taken over inverse squares, is 87 cm⁻¹.", "The lowest optical vibration's kinetic energy is 98% Cs, and the highest one's 100% Cl.", "The structure's symmetry forbids piezoelectricity."]}, "run_times": {"this_property": ["r²SCAN+rVV10 finite-difference Γ-point phonons with their ground state (9 atoms, 4×4×4 k-mesh): 19 s on 16 vCPUs (AMD EPYC).", "r²SCAN DFPT permittivity and Born charges with their ground state (9 atoms, 4×4×4 k-mesh, further k-points of its own for the field's response): 21 s on 4 vCPUs (AMD EPYC).", "Together these used 6.5 vCPU-minutes."]}}